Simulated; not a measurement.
{"formula": "Sc3RuRh2Si3", "space_group": "Amm2", "property": "Mössbauer parameters", "of": {"nucleus": "99Ru"}, "method": {"name": "r²SCAN", "program": "dft", "known_error": "In our tests its isomer shifts missed 11 measured ones by 0.06 mm/s on average, of a range of 1.9."}, "notes": ["The parameters are for atoms at rest. Velocities are for the γ ray of 89.4 keV. The coupling is eQVzz, for the excited level's tabulated quadrupole moment Q of +231 mb (Stone, IAEA, INDC(NDS)-0833, 2021).", "The isomer shift is against Ru metal, from the density at the nucleus by a straight line that is fitted to the measured shifts of 11 sites. Four of those are complex ions, which we calculated in salts of our own choice. We haven't compared this nucleus's calculated couplings with measured ones."], "structure": {"cell": {"a": 3.654, "b": 11.504, "c": 6.687}, "sites": [["Sc", "2a", 0, 0, 0], ["Sc", "4d", 0, 0.2059, 0.3763], ["Ru", "2b", 0.5, 0, 0.3407], ["Rh", "4e", 0.5, 0.1229, 0.7078], ["Si", "2a", 0, 0, 0.5842], ["Si", "4e", 0.5, 0.1666, 0.0847]], "relaxed_in": "r²SCAN", "starting_structure": "a calculated one from the Open Quantum Materials Database"}, "values": {"sites": {"Ru": {"isomer_shift_mm_per_s": -0.25, "quadrupole_coupling_mm_per_s": 0.63, "Vzz_1e21_V_per_m2": 8.19, "asymmetry": 0.14, "Vzz_axis": "along a"}}}, "ground_state": {"method": "r²SCAN", "program": "dft", "energy_above_hull_meV_per_atom": 29, "magnetic_order": "none"}, "notes_on_the_results": {"notes": ["By Löwdin's projections, Ru's d orbitals hold 7.48 electrons, and dxy + dx²−y² − (dxz + dyz)/2 − dz² is −0.13, with z along the axis of Vzz. These counts move charge from anions to cations, so they compare only between sites with like neighbours, and to about 0.03 electron. A positive imbalance makes Vzz more positive, but uneven p orbitals, which aren't counted, often outweigh it."]}, "run_times": {"this_property": ["r²SCAN single point with electric field gradients, 2 runs (9 atoms): 15 s (1,296 k-points) and 28 s (2,816 k-points) on 16 vCPUs (AMD EPYC).", "r²SCAN single point (9 atoms, 600 k-points): 43 s on 4 vCPUs (AMD EPYC).", "Together these used 14 vCPU-minutes."]}}